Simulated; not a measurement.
{"formula": "CoSn", "space_group": "P6/mmm", "property": "pair of antisites", "of": {"defect": "Co and Sn on each other's sites", "charge": 0}, "method": {"name": "r²SCAN supercell, relaxed in a fixed cell", "program": "dft", "known_error": "It wasn't checked against measurement; in seven tests a larger cell changed it by up to 0.34 eV, and may change it by more where the two atoms aren't neighbours or leave their sites."}, "notes": ["Those differ slightly, which adds to the error of any difference between the runs, and can by itself fail a check.", "Two nearby atoms of unlike elements, from among Co and Sn, were exchanged in an antiferromagnetic supercell of 48 atoms that repeats every 10.0 Å, and all atoms were relaxed in the fixed cell.", "An element's sites are numbered in the order in which the structure lists them.", "The values leave out spin–orbit coupling.", "The remaining notes are on the crystal's structure and ground state.", "r²SCAN puts the magnetic metals Cr, Fe and Co too low in energy beside many of their compounds, so one that has been made can seem unstable, most of all where that element is among its competing phases. r²SCAN puts grey tin, the reference for Sn, about 0.1 eV per atom too far below white tin, the metal (against the real difference in Mehl et al., arXiv:2010.07168). So a metal's formation energy can be about 0.1 eV too high for each Sn atom, as our fit to measured intermetallics also finds, with a wide scatter. That changes its energy above the hull only where elemental Sn is a competing phase.", "r²SCAN can give a metal moments that are too large, or that the real one lacks, and can choose the wrong order."], "caution": "The crystal's structure or ground state is in some doubt; see the notes after the results.", "structure": {"cell": {"a": 5.256, "c": 4.291}, "sites": [["Co", "3f", 0.5, 0, 0], ["Sn", "1a", 0, 0, 0], ["Sn", "2d", "1/3", "2/3", 0.5]], "relaxed_in": "r²SCAN", "starting_structure": "a calculated one from the Materials Project"}, "values": {"energy_to_exchange_two_nearby_atoms_eV": 3.48}, "ground_state": {"method": "r²SCAN", "program": "dft", "energy_above_hull_meV_per_atom": 52, "magnetic_order": "antiferromagnetic"}, "notes_on_the_results": {"notes": ["The cheapest pair that stays exchanged is Co–Sn1 (2.65 Å), whose exchange takes 3.48 eV.", "The mean distance to the atoms that were nearest to each site goes from 2.63 to 2.75 Å with Sn on Co's site (5 Co and 5 Sn, which end at 2.47 to 3.14 Å) and from 2.63 to 2.57 Å with Co on Sn1's site (1 Sn and 5 Co, which end at 2.28 to 2.85 Å).", "The exchanged atoms' moments: Co +2.2 μB, against +1.1 on its own site. Each is counted in a sphere whose size follows the atom's shortest bond, so part of a change can come from that. It has a net moment of 1.69 μB.", "A learned potential (PET-OMat) gave DFT its first guesses, and found no other low minimum by pushing the atoms around this pair, leaving aside any in which it goes back. Also relaxed: Co–Sn1 (2.58 Å), 0.02 eV higher; Co–Sn2 (4.58 Å), 0.07 eV higher; Co–Sn2 (4.50 Å), 0.20 eV higher. The calculation didn't finish for Co–Sn2 (4.57 Å), which might be lower. Co–Sn2 (2.63 Å) and another Co–Sn2 (2.63 Å) don't count, since on relaxing one of the two atoms goes back to its own site.", "The remaining notes are on the crystal's structure and ground state.", "Learned potentials relaxed some other structures of this formula and put them higher, and DFT didn't calculate them, so one may still be lower.", "A non-collinear magnetic order, of which none was calculated, is likely to be lower.", "In its magnetic order, a distortion strains the crystal by up to 1.7% and shifts atoms by up to 0.02 Å, which is averaged out in the structure that is given."]}, "run_times": {"this_property": ["The learned potential PET-OMat, relaxations of a supercell with an antisite pair, 2 runs (48 atoms): 23 s (3 defect positions) and 29 s (4 defect positions) on 16 vCPUs (Intel Xeon).", "r²SCAN relaxation in a fixed cell, with its SCF unconverged, 2 runs (48 atoms, 3×3×3 k-mesh, spin-polarised): 15 to 23 min each on 16 vCPUs (AMD EPYC).", "r²SCAN relaxation in a fixed cell (48 atoms, 3×3×3 k-mesh, spin-polarised, 8 steps): 84 min on 32 vCPUs (AMD EPYC).", "r²SCAN single point, with its SCF unconverged (48 atoms, 3×3×3 k-mesh, spin-polarised): 15 min on 16 vCPUs (AMD EPYC).", "r²SCAN single point (48 atoms, 3×3×3 k-mesh, spin-polarised): 18 min on 32 vCPUs (AMD EPYC).", "r²SCAN relaxation in a fixed cell, 8 runs (48 atoms, 3×3×3 k-mesh, spin-polarised): from 3.0 min (4 steps) to 15 min (13 steps) on 16 vCPUs (AMD EPYC), summing to 57 min.", "r²SCAN single point, 8 runs (spin-polarised): from 44 s (12 atoms, 864 k-points) to 10 min (48 atoms, 6×6×6 k-mesh) on 16 vCPUs, summing to 40 min.", "r²SCAN single point (12 atoms, 108 k-points, spin-polarised): 20 s on 4 vCPUs (AMD EPYC).", "r²SCAN single point, 2 runs (48 atoms, 6×6×6 k-mesh, spin-polarised): 10 to 12 min each on 32 vCPUs (AMD EPYC).", "r²SCAN relaxation in a fixed cell, unfinished (48 atoms, 3×3×3 k-mesh, spin-polarised): 5.0 h on 32 vCPUs (AMD EPYC).", "Together these used 266 vCPU-hours.", "Its runs, timed or not, include those on the perfect crystal."]}}